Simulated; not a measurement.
{"formula": "Fr2LiPuI6", "space_group": "Fm-3m", "property": "refractive index and optical absorption", "method": {"name": "r²SCAN+rVV10 by independent particles, moved to HSE06's gap, without excitons, local fields, phonons or spin–orbit coupling", "program": "dft", "known_error": "We have no test on magnets, and in our tests on 54 other crystals with direct gaps over 1.2 eV, it missed the refractive index measured below the gap by 3% on average."}, "notes": ["Spin–orbit coupling, which is left out, splits a partly filled f shell, and may change the gap and this spectrum markedly.", "The onsets share the error of HSE06's gap. We have no test on such magnets, and in our tests on four magnetic dioxides of actinides HSE06 missed the measured gap by 0.3 eV on average.", "The remaining notes are on the crystal's structure and ground state.", "Nearly all the compounds of Fr from which the hull is built are copies of like elements' compounds, so a missing competing phase is likelier than usual.", "A partly filled 5f shell has several states in r²SCAN, and a calculation can end in one that is up to 0.1 eV per atom above the lowest, with another gap and another ranking of the magnetic orders.", "r²SCAN puts the filled 5f levels of plutonium too high and the empty ones too low, so the real gap may be much wider than r²SCAN's, as it was by 1.5 to 2 eV in our tests of three dioxides.", "With spin–orbit coupling a gap in r²SCAN+rVV10 is usually too narrow, so it needn't be nearer the real one than the gap without.", "r²SCAN+rVV10 can choose the wrong magnetic order, or give one to a crystal that really has none."], "caution": "Some of these results are doubtful; see the notes after them.", "structure": {"cell": {"a": 12.006}, "sites": [["Fr", "8c", 0.25, 0.25, 0.25], ["Li", "4a", 0, 0, 0], ["Pu", "4b", 0.5, 0.5, 0.5], ["I", "24e", 0.2448, 0, 0]], "relaxed_in": "r²SCAN+rVV10", "starting_structure": "a guess, made by putting other elements into another crystal's structure, with its cell estimated from like compounds, by learned potentials and a fit to DFT's volumes"}, "values": {"refractive_index_at_long_wavelengths": 1.88, "electronic_permittivity": 3.52, "refractive_index_at_589_nm": 1.92, "abbe_number": 27, "onset_of_direct_absorption_at_1_per_μm_eV": 3.42, "onset_above_band_gap_eV": 0.5, "onset_of_direct_absorption_at_10_per_μm_eV": 5.19, "direct_absorption_at_589_nm_per_μm": 0, "efficiency_of_an_ideal_solar_cell_0.5_μm_thick_by_direct_absorption_percent": 1.0}, "ground_state": {"method": "r²SCAN+rVV10", "program": "dft", "energy_above_hull_meV_per_atom": 0, "magnetic_order": "antiferromagnetic", "kind_of_order_is_decided_in_this_method": false}, "notes_on_the_results": {"notes": ["Every transition is moved up by 1.93 eV, which makes the least direct gap 2.97 eV, as in HSE06. The band gap in HSE06 is 2.92 eV, and without phonons nothing is absorbed between the two.", "The transition across r²SCAN+rVV10's least direct gap is forbidden or nearly so: its Kane energy 2|p|²/m is under 0.01 eV. No transition at that point up to 3.0 eV higher has a mean Kane energy of 1 eV.", "Direct absorption that is under 1 per μm, but can still matter in a thick piece, begins at the least direct gap of 2.97 eV.", "Some polarisation reaches 1 per μm at 3.41 eV, and at 4.04 eV all of them do, a spread of 0.64 eV. In between, the strongest absorption falls back to 0.01 per μm, at 3.66 eV.", "Up to 10 eV, the mean ε₂, smoothed by 0.1 eV, has peaks of 0.40 at 4.3 eV, 1.9 at 5.4 eV and 7.4 at 9.2 eV.", "Sunlight (AM1.5G) offers 2.3 mA/cm² above the band gap of 2.92 eV, of which a film 500 nm thick on a mirror, with no reflection at its front, absorbs 0.4. With only the radiative loss of a perfect absorber with that gap, a film's efficiency would be 1.0%. That is as uncertain as the absorption near the edge.", "The shift exceeds the gap that it corrects, so the strength of the absorption near the edge is uncertain. Where that absorption is strong, the index is uncertain too, even at long wavelengths. In a magnet one shift for all transitions is crude, and those within an ion's own shell, which colour many such crystals, are missing. Its magnetic order, with its orbitals, has less symmetry than the given structure, and so adds to any difference between polarisations. Domains, or warmth, would average that part out. With Pu, spin–orbit coupling could lower the edge by anything from almost nothing to about 1.2 eV, and no value from this spectrum is corrected for that. If p, d or f levels of Pu and I form a band edge, spin–orbit coupling mixes them, which can brighten a weak or forbidden transition, though not one that parity forbids, and can shrink the spread between polarisations. r²SCAN+rVV10 misplaces the f levels of Pu, so the transitions from or to them are unreliable.", "The order of its spins splits polarisations that the given structure makes alike, so the spread of the onsets is unsure, and the birefringence may owe something to that order.", "The remaining notes are on the crystal's structure and ground state.", "The ground state's moments on plutonium are the spins alone, without the orbital moments that spin–orbit coupling brings. The real moments on plutonium, and their order, may be quite different, or they may vanish.", "The magnetic order is undecided, since the orders that were compared may have ended in different structures or states.", "A distortion to a lower symmetry shifts atoms by up to 0.01 Å, which is averaged out in the structure that is given.", "The ground state's band edges weren't searched for again with spin–orbit coupling, so its gap with that may be too wide."]}, "run_times": {"this_property": ["HSE06 single point with band energies, 2 runs (20 atoms, 4 k-points, bands at 3 k-points, spin-polarised): 6.1 to 17 min each on 32 vCPUs (Intel Xeon).", "PBEsol+U single point, 2 runs (20 atoms, 4 k-points, spin-polarised): 63 to 64 s each on 4 vCPUs (Intel Xeon).", "PBEsol+U search for the lowest filling of the orbitals (20 atoms, 4 k-points, spin-polarised, light settings): 55 s on 16 vCPUs (AMD EPYC).", "r²SCAN+rVV10 single point with independent-particle optics, 2 runs (20 atoms, 63 k-points, spin-polarised): 73 s (1 k-point for the optics, 61 empty bands) and 23 min (166 empty bands, k·p interpolation between the k-points) on 16 vCPUs (AMD EPYC).", "Together these used 19 vCPU-hours."]}}